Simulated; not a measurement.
{"formula": "La3Ag3In8", "space_group": "Immm", "property": "orbital make-up of the electronic states", "method": {"name": "r²SCAN, with Löwdin's projections of the states", "program": "our DFT code", "known_error": "In our tests on 61 crystals, our DFT code and VASP agreed within 0.05 eV on a centre and 1 point on a share nine times in ten, but another choice of orbitals often changes a share by 10 to 60% of itself, and typically moves a centre by 0.1 eV, or by 0.3 for an early metal's d and 0.7 for a metal's p."}, "notes": ["Our DFT code projects the states on free atoms' orbitals, made orthogonal by Löwdin's method, and our own script averages over energy, so counts and shares are approximate.", "A shell's centre is the mean energy of the middle 80% of its filled states, over all its element's atoms, and its marks are the means around their 10% and 90% points. Its count includes its share of the bonds, so a formally empty shell has one too.", "Energies are from the Fermi level, and states are counted down to −12 eV, or −17 for La 5d, In 5s and In 5p. A shell may have gaps between its marks, so its centre is a mean and needn't be a level. Weight in a distant band can pull a mark far out, and the centre too.", "Densities of states are of both spins, and are converged to about 5%, except beside narrow peaks and in dips. Those at the Fermi level are averaged over about 0.1 eV, so beside a steep edge they take in its tail.", "The rest of the states lies in shells that aren't named, such as most elements' outer s, or in no orbital, as between the atoms. Most metals' empty p shells aren't projected on, so their neighbours' counts and shares take in part of that weight.", "The d shell of La is wide enough to take in part of the neighbours' states, so its weight in the filled states and at the Fermi level can be too high.", "The f shell of La is empty in the free atom, so its count is mixed in from other states, and its weight in the filled states and at the Fermi level depends much on the projection.", "These states are calculated without spin–orbit coupling, which would split In 5p."], "structure": {"cell": {"a": 4.853, "b": 10.309, "c": 14.01}, "sites": [["La", "2a", 0, 0, 0], ["La", "4i", 0, 0, 0.2956], ["Ag", "2d", 0.5, 0, 0.5], ["Ag", "4h", 0, 0.1647, 0.5], ["In", "8l", 0, 0.2918, 0.1356], ["In", "8l", 0, 0.3615, 0.3498]], "relaxed_in": "r²SCAN", "starting_structure": "a calculated one from the Alexandria database"}, "values": {"filled_shells": {"La 5d": {"electrons_per_atom": 2.2, "centre_eV": -2.29, "lower_mark_eV": -6.4, "upper_mark_eV": -0.5}, "La 4f": {"electrons_per_atom": 0.1, "centre_eV": -1.54, "lower_mark_eV": -4.5, "upper_mark_eV": -0.3}, "Ag 4d": {"electrons_per_atom": 9.8, "centre_eV": -5.16, "lower_mark_eV": -5.9, "upper_mark_eV": -4.3}, "In 5s": {"electrons_per_atom": 1.1, "centre_eV": -6.09, "lower_mark_eV": -8.4, "upper_mark_eV": -2.3}, "In 5p": {"electrons_per_atom": 2.1, "centre_eV": -2.94, "lower_mark_eV": -6.8, "upper_mark_eV": -0.9}}, "states_at_the_fermi_level_per_eV_per_atom": 0.22, "mean_states_per_eV_per_atom_in_ranges_from_the_fermi_level": {"−1.5 to 0 eV": 0.44, "−0.3 to 0 eV": 0.2, "0 to 0.3 eV": 0.44, "0 to 1.5 eV": 0.82}, "shares_at_the_fermi_level_percent": {"La 5d": 42, "In 5p": 35, "In 5s": 7, "La 4f": 6, "Ag 4d": 3, "the rest": 8}, "states_at_the_fermi_level_per_eV_per_atom_of_its_element": {"La 5d": 0.43, "La 4f": 0.064, "Ag 4d": 0.031, "In 5s": 0.026, "In 5p": 0.13}}, "ground_state": {"method": "r²SCAN", "program": "our DFT code", "energy_above_hull_meV_per_atom": 1, "magnetic_order": "none"}, "notes_on_the_results": {"notes": ["Within 1.5 eV of the Fermi level the density of states, per eV and atom and averaged over about 0.1 eV, is highest (2.88) at the upper end of that range. Within 1.5 eV of the Fermi level it is lowest (0.18) at −0.10 eV."]}, "run_times": {"this_property": ["Our DFT code, r²SCAN single point with density of states (14 atoms, 8×8×8 k-mesh, 15×15×15 k-mesh for the density of states): 2.6 min on 16 vCPUs (AMD EPYC)."]}}